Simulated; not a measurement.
{"formula": "Ta3W2Mo", "space_group": "Cmmm", "property": "orbital make-up of the electronic states", "method": {"name": "r²SCAN, with Löwdin's projections of the states", "program": "our DFT code", "known_error": "In our tests on 61 crystals, our DFT code and VASP agreed within 0.05 eV on a centre and 1 point on a share nine times in ten, but another choice of orbitals often changes a share by 10 to 60% of itself, and typically moves a centre by 0.1 eV, or by 0.3 for an early metal's d and 0.7 for a metal's p."}, "notes": ["Our DFT code projects the states on free atoms' orbitals, made orthogonal by Löwdin's method, and our own script averages over energy, so counts and shares are approximate.", "A shell's centre is the mean energy of the middle 80% of its filled states, over all its element's atoms, and its marks are the means around their 10% and 90% points. Its count includes its share of the bonds, so a formally empty shell has one too.", "Energies are from the Fermi level, and states are counted down to −17 eV. A shell may have gaps between its marks, so its centre is a mean and needn't be a level. Weight in a distant band can pull a mark far out, and the centre too.", "Densities of states are of both spins, and are converged to about 5%, except beside narrow peaks and in dips. Those at the Fermi level are averaged over about 0.1 eV, so beside a steep edge they take in its tail.", "The rest of the states lies in shells that aren't named, such as most elements' outer s, or in no orbital, as between the atoms. Most metals' empty p shells aren't projected on, so their neighbours' counts and shares take in part of that weight.", "These states are calculated without spin–orbit coupling, which would split Ta 5d and W 5d."], "structure": {"cell": {"a": 4.566, "b": 13.696, "c": 6.421}, "sites": [["Ta", "4k", 0, 0, 0.2504], ["Ta", "8n", 0, 0.333, 0.251], ["W", "2b", 0.5, 0, 0], ["W", "2c", 0.5, 0, 0.5], ["W", "4i", 0, 0.1668, 0], ["Mo", "4j", 0, 0.1661, 0.5]], "relaxed_in": "r²SCAN", "starting_structure": "a calculated one from the Alexandria database"}, "values": {"filled_shells": {"Ta 5d": {"electrons_per_atom": 4.0, "centre_eV": -2.09, "lower_mark_eV": -4.2, "upper_mark_eV": -0.5}, "W 5d": {"electrons_per_atom": 5.0, "centre_eV": -2.03, "lower_mark_eV": -4.1, "upper_mark_eV": -0.5}, "Mo 4d": {"electrons_per_atom": 5.3, "centre_eV": -1.95, "lower_mark_eV": -4.0, "upper_mark_eV": -0.5}}, "states_at_the_fermi_level_per_eV_per_atom": 0.72, "mean_states_per_eV_per_atom_in_ranges_from_the_fermi_level": {"−1.5 to 0 eV": 1.29, "−0.3 to 0 eV": 0.93, "0 to 0.3 eV": 0.52, "0 to 1.5 eV": 0.39}, "shares_at_the_fermi_level_percent": {"W 5d": 34, "Ta 5d": 33, "Mo 4d": 17, "the rest": 16}, "states_at_the_fermi_level_per_eV_per_atom_of_its_element": {"Ta 5d": 0.48, "W 5d": 0.75, "Mo 4d": 0.73}}, "ground_state": {"method": "r²SCAN", "program": "our DFT code", "energy_above_hull_meV_per_atom": 11, "magnetic_order": "none"}, "notes_on_the_results": {"notes": ["Within 1.5 eV of the Fermi level the density of states, per eV and atom and averaged over about 0.1 eV, is highest (1.73) at −0.80 eV. It stays above half of that from −2.33 to −0.08 eV, which reaches beyond those 1.5 eV. Within 1.5 eV of the Fermi level it is lowest (0.21) at +1.40 eV."]}, "run_times": {"this_property": ["Our DFT code, r²SCAN single point with density of states (12 atoms, 384 k-points, 2,250-point k-mesh for the density of states): 69 s on 16 vCPUs (Intel Xeon)."]}}